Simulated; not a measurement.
{"formula": "Cs2NiH4", "space_group": "I4/mmm", "property": "relaxed structure and formation energy", "method": {"name": "r²SCAN", "program": "dft", "known_error": "On compounds other than oxides and halides in our tests, it missed measured formation enthalpies by 0.06 eV per atom and volumes by 1.6% on average. Its competing phases and elements may have used any of our builds. Put on one zero, their energies agreed within 0.13 meV per atom in nine of ten, but about one magnetic run in fifty ended in another state."}, "notes": ["A learned potential took the relaxation's first steps, and DFT finished it. No distortion of lower symmetry was looked for, except any that an order of spins or orbitals brings, so the crystal may be unstable against one.", "The hull is built from a list of measured and predicted phases of these elements, in the same method. Most of those were relaxed by a learned potential and then loosely by DFT, which in a few left the potential's cell as it was.", "In our tests the cohesive energies of 22 transition metals missed by 0.4 eV per atom on average, and a compound carries its elements' errors in proportion.", "The formation energy leaves out zero-point energy, which matters with so much hydrogen.", "The formation energy is relative to bcc Cs, ferromagnetic fcc Ni and H₂ molecules.", "The gap in r²SCAN is typically 20 to 30% too narrow, by our tests."], "structure": {"cell": {"a": 6.189, "c": 8.418}, "sites": [["Cs", "4d", 0, 0.5, 0.25], ["Ni", "2a", 0, 0, 0], ["H", "8h", 0.1743, 0.1743, 0]], "relaxed_in": "r²SCAN", "before_relaxation": {"source": "a calculated one, made by putting other elements into a structure from the Materials Project or the Crystallography Open Database and relaxing it with the learned potential PET-OMat", "space_group": "I4/mmm", "cell": {"a": 6.23, "c": 8.487}, "sites": [["Cs", "4d", 0, 0.5, 0.25], ["Ni", "2a", 0, 0, 0], ["H", "8h", 0.1749, 0.1749, 0]]}}, "values": {"formation_energy_eV_per_atom": -0.249, "energy_above_hull_meV_per_atom": 14, "cohesive_energy_eV_per_atom": 2.44, "band_gap_eV": 1.37, "gap_is_direct": false, "least_direct_gap_eV": 1.53, "density_g_per_cm3": 3.38, "volume_Å3_per_atom": 23.03, "magnetic_order": "none", "dimensions_of_bonding": 3, "is_polar": false, "nearest_neighbours_Å": {"Ni–H": 1.53, "Cs–H": 3.11}, "neighbours": {"Cs": "8 H at 3.11 Å", "Ni": "4 H at 1.53 Å [NiH₄ square]", "H": "1 Ni at 1.53 Å and 4 Cs at 3.11 Å"}, "shortest_distances_of_other_pairs_Å": {"Cs–Ni": 3.74}, "lowest_mixture_of_other_formulas": [{"formula": "CsNiH3", "space_group": "P6_3/mmc", "share_of_atoms": 0.714, "formation_energy_eV_per_atom": -0.264, "structure_is_by_analogy": true}, {"formula": "CsH", "space_group": "Fm-3m", "share_of_atoms": 0.286, "formation_energy_eV_per_atom": -0.26, "structure_is_from": "the Materials Project"}], "energy_above_that_mixture_meV_per_atom": 14}, "notes_on_the_results": {"notes": ["Another structure of this formula, one built by analogy with a form of Cs₂PdH₄, in space group P4_2/mnm, lies 4 meV per atom below the crystal, which counts as a tie, and has nearly the same volume.", "No moments survive from a start with parallel spins.", "The band gap is indirect, from the zone-boundary point k = (0.5, 0.5, 0.5) to a point near k = (0, 0, 0.65). The least direct gap lies at a point near k = (0, 0, 0.65). Here k is in the reciprocal axes of the conventional cell."]}, "run_times": {"relaxation_and_ground_state": ["r²SCAN single point, 2 runs (7 atoms): 6 s (75 k-points, spin-polarised) and 6 s (6×6×6 k-mesh) on 4 vCPUs (Intel Xeon).", "r²SCAN relaxation (7 atoms, 75 k-points, 4 steps): 8 s on 4 vCPUs (Intel Xeon).", "r²SCAN single point with band energies, 2 runs (7 atoms, 75 k-points): 9 s (bands at 29 k-points) and 12 s (bands at 61 k-points) on 4 vCPUs (Intel Xeon).", "Together these used 2.7 vCPU-minutes."]}}